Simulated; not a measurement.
{"formula": "Y2W4Zn3C3", "space_group": "C2/c", "property": "Bader charges", "method": {"name": "r²SCAN, with Bader's analysis of the density", "program": "our DFT code", "known_error": "In our tests on over 100 crystals, our DFT code's and VASP's mean charges of an element differed by 0.01 e in the median, and by about 0.3 e at most, in perchlorates, where our DFT code's match a calculation with all the electrons."}, "notes": ["Sites are numbered by element in the order of the structure's list, and are given only where an element's atoms differ by 0.05 e or more.", "A Bader charge is not an oxidation state: in a salt it's usually smaller, and in an alloy it also counts how the atoms share the space.", "Our own script averages the atoms' charges, and gives any maximum of the density on a bond between two like atoms of a non-metal or metalloid to those atoms.", "Electrons between the atoms, as in an electride, count as an atom's unless the density has a maximum there.", "The values leave out spin–orbit coupling."], "structure": {"cell": {"a": 9.479, "b": 5.466, "c": 13.966, "beta": 103.96}, "sites": [["Y", "8f", 0.0377, 0.0802, 0.8802], ["W", "8f", 0.1111, 0.4009, 0.0784], ["W", "8f", 0.2302, 0.4242, 0.4217], ["Zn", "4e", 0, 0.4239, 0.25], ["Zn", "8f", 0.2481, 0.1589, 0.2527], ["C", "4c", 0.25, 0.25, 0], ["C", "8f", 0.0866, 0.2602, 0.5]], "relaxed_in": "r²SCAN", "starting_structure": "a calculated one from the Open Quantum Materials Database"}, "values": {"mean_charges_e": {"Y": 1.65, "W": 0.83, "Zn": -0.51, "C": -1.7}, "charges_of_unlike_sites_e": {"C1": -1.75, "C2": -1.67}, "mean_basin_volumes_Å3": {"Y": 14.3, "W": 15.7, "Zn": 17.3, "C": 10.7}}, "ground_state": {"method": "r²SCAN", "program": "our DFT code", "energy_above_hull_meV_per_atom": 58, "magnetic_order": "none"}, "run_times": {"this_property": ["Our DFT code, r²SCAN single point with Bader charges (24 atoms, 288 k-points): 67 s on 16 vCPUs (Intel Xeon)."]}}